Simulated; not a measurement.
{"formula": "Gd3Ga5O12", "space_group": "Ia-3d", "property": "electric field gradients and quadrupole couplings", "method": {"name": "r²SCAN", "program": "dft", "known_error": "In our tests on 74 crystals, none a known magnet or with a U, 83 quadrupole couplings lay typically 10% from the measured ones, but small ones can be far off, and in four salts with nearly degenerate d orbitals Fe's Mössbauer splittings were mostly 1.6 to 3 times too large."}, "notes": ["The gradients are for atoms at rest. Vzz is the tensor's principal value of largest size. A coupling is the size of eQVzz/h, for the isotope's tabulated quadrupole moment Q (Stone, IAEA, INDC(NDS)-0833, 2021). A site's number counts its element's sites in the structure's order.", "Spin–orbit coupling is left out, which can move the gradients at and beside Gd. In our tests it moved some heavy elements' by next to nothing, and Bi's in Bi₂Se₃ by over half.", "The gradient at Gd is less sure than the known error says: in our tests on three metals, Gd's was 0.4 to 1.6 times the measured one.", "The gradients are those of the magnetic state, whose order, uneven filling of the orbitals or slight distortion can give a site a gradient or an asymmetry that the structure's symmetry forbids. Where it makes a site's atoms differ, the largest is given. An NQR line leaves out the hyperfine field of that order, which would split it.", "The remaining notes are on the crystal's structure and ground state.", "The gap in r²SCAN is typically 20 to 30% too narrow, by our tests.", "r²SCAN can choose the wrong magnetic order, or give one to a crystal that really has none."], "caution": "The crystal's structure or ground state is in some doubt; see the notes after the results.", "values": {"sites": {"Gd": {"Vzz_1e21_V_per_m2": -9.22, "asymmetry": 0.68, "isotope": "155Gd", "quadrupole_coupling_size_MHz": 283, "highest_NQR_line_MHz": 152}, "Ga1": {"Vzz_1e21_V_per_m2": -0.77, "asymmetry": 0.0, "Vzz_axis": "along ⟨111⟩", "isotope": "69Ga", "quadrupole_coupling_size_MHz": 3.18, "highest_NQR_line_MHz": 1.59}, "Ga2": {"Vzz_1e21_V_per_m2": -4.0, "asymmetry": 0.0, "Vzz_axis": "along ⟨100⟩", "isotope": "69Ga", "quadrupole_coupling_size_MHz": 16.5, "highest_NQR_line_MHz": 8.27}, "O": {"Vzz_1e21_V_per_m2": 6.22, "asymmetry": 0.62, "isotope": "17O", "quadrupole_coupling_size_MHz": 3.85, "highest_NQR_line_MHz": 1.09}}}, "structure": {"cell": {"a": 12.376}, "sites": [["Gd", "24c", 0.125, 0, 0.25], ["Ga", "16a", 0, 0, 0], ["Ga", "24d", 0.375, 0, 0.25], ["O", "96h", 0.0286, 0.0539, 0.6493]], "relaxed_in": "r²SCAN", "starting_structure": "a measured one from the Crystallography Open Database"}, "ground_state": {"method": "r²SCAN", "program": "dft", "energy_above_hull_meV_per_atom": 0, "magnetic_order": "antiferromagnetic", "kind_of_order_is_decided_in_this_method": false}, "notes_on_the_results": {"notes": ["By Löwdin's projections, Ga1's p orbital along the axis of Vzz holds 0.45 electrons, and the two across it 0.43 each on average; Ga2's p orbital along the axis of Vzz holds 0.46 electrons, and the two across it 0.42 each on average. These counts move charge from anions to cations, so they compare only between sites with like neighbours, and to about 0.03 electron. In our tests an imbalance of under 0.2 electron followed the gradient poorly.", "The remaining notes are on the crystal's structure and ground state.", "The magnetic order is undecided, since the lowest states are too close to rank with confidence.", "The gap depends on the order: in r²SCAN and on the same k-points, another state, with a net moment of 7.0 μB per formula unit, has a gap that is 0.07 eV narrower."]}, "run_times": {"this_property": ["r²SCAN single point with electric field gradients (80 atoms, 4×4×4 k-mesh, spin-polarised): 5.1 min on 16 vCPUs (AMD EPYC).", "r²SCAN single point (80 atoms, 4×4×4 k-mesh, spin-polarised): 8.4 min on 16 vCPUs (AMD EPYC).", "Together these used 3.6 vCPU-hours."]}}